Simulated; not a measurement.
{"material": "amorphous Ge₃₇Sb₁₄Te₃₉Se₁₀", "nominal_atomic_percent": {"Ge": 37.0, "Sb": 14.0, "Se": 10.0, "Te": 39.0}, "how_its_cells_were_made": "A learned potential (a NEP) cooled 6 melts of about 100 atoms (starting temperature 1200 K) at 0.7 K/ps, under 0.3 GPa, and another, PET-MAD, annealed them. VASP, in r²SCAN+rVV10 without spin, then relaxed each glass's atoms and volume at 0 K. The melts were cooled under a load, which was chosen to bring six trial glasses near their measured densities. So fast a quench leaves more disorder than a real glass has, and the composition may really crystallise or unmix.", "cell": "Number 6 of 6. One cell's values scatter about the glass's.", "atoms_in_the_cell": {"Ge": 37, "Sb": 14, "Se": 10, "Te": 39}, "structure": {"method": "A learned potential's quench, last relaxed in r²SCAN+rVV10 by our DFT code.", "cubic_cell_side_angstrom": 14.441, "positions_angstrom": {"Ge": [[2.54, 1.47, 0.6], [11.52, 2.08, 9.71], [5.01, 5.51, 1.35], [12.05, 6.0, 8.82], [4.06, 8.95, 4.33], [2.07, 1.98, 5.58], [1.25, 5.88, 4.48], [7.88, 6.47, 5.06], [1.01, 8.86, 0.79], [12.46, 1.19, 14.17], [4.63, 0.9, 2.62], [13.49, 2.33, 7.7], [4.69, 3.55, 3.03], [3.61, 11.56, 8.14], [10.01, 0.35, 5.96], [10.98, 11.82, 10.39], [2.14, 11.11, 0.78], [8.65, 12.47, 1.06], [9.54, 10.04, 13.39], [12.42, 9.63, 7.58], [13.05, 8.3, 1.26], [2.27, 12.85, 4.15], [1.66, 8.44, 7.5], [5.69, 0.97, 7.25], [8.38, 6.3, 13.22], [2.54, 3.58, 7.57], [8.06, 3.02, 5.15], [5.89, 2.92, 12.89], [6.67, 9.39, 1.12], [9.87, 0.61, 8.42], [8.97, 11.38, 6.99], [9.18, 12.77, 9.04], [7.59, 0.67, 5.61], [4.38, 7.7, 14.38], [11.58, 13.34, 12.32], [0.63, 12.94, 0.07], [5.7, 12.88, 7.74]], "Sb": [[5.62, 5.08, 10.76], [13.44, 5.17, 13.46], [1.9, 3.07, 11.23], [11.14, 11.82, 0.34], [11.34, 2.29, 4.53], [14.41, 14.16, 2.53], [1.72, 10.02, 11.27], [4.21, 13.55, 11.76], [9.75, 8.81, 7.46], [9.56, 2.92, 11.6], [7.48, 5.27, 8.36], [8.32, 0.7, 1.19], [12.02, 6.53, 5.26], [11.89, 10.28, 2.72]], "Se": [[2.27, 3.57, 3.59], [6.74, 11.47, 6.08], [14.21, 11.46, 2.99], [6.88, 14.36, 3.44], [1.88, 0.06, 13.03], [10.01, 8.25, 4.87], [9.32, 3.26, 3.13], [1.24, 1.79, 8.85], [3.71, 0.19, 5.17], [8.85, 8.18, 0.43]], "Te": [[3.47, 3.76, 13.89], [10.05, 9.42, 10.87], [5.76, 4.29, 5.39], [12.98, 11.99, 8.65], [9.56, 5.95, 10.18], [12.24, 7.7, 13.25], [6.13, 7.5, 12.13], [2.06, 12.74, 9.96], [7.35, 11.49, 13.43], [13.19, 0.54, 10.99], [6.8, 7.82, 7.21], [1.85, 11.05, 6.24], [3.75, 10.75, 13.12], [11.06, 3.59, 14.04], [14.25, 0.52, 5.66], [0.13, 4.73, 6.97], [0.06, 2.51, 0.98], [13.84, 8.76, 5.38], [13.38, 4.53, 10.68], [11.56, 0.14, 2.22], [5.74, 0.49, 14.42], [2.56, 7.58, 2.48], [9.22, 0.25, 12.55], [13.43, 8.19, 9.53], [4.05, 11.51, 2.56], [1.83, 7.4, 13.16], [8.05, 10.79, 2.93], [4.37, 1.79, 10.54], [3.92, 9.21, 9.23], [10.68, 12.37, 5.26], [9.98, 4.09, 6.62], [7.32, 4.5, 0.57], [12.74, 5.99, 2.52], [13.89, 11.22, 12.92], [2.87, 5.53, 10.11], [3.26, 6.73, 6.14], [7.63, 1.83, 9.05], [6.17, 7.5, 3.15], [6.77, 12.22, 10.02]]}}, "density": {"method": "The volume that VASP's r²SCAN+rVV10 gave after the learned potential's quench.", "known_error": "It was about 4% under the measured density in 32 chalcogenide glasses and films.", "g_per_cm3": 5.6}, "thermal_conductivity": {"method": "Calculated by the harmonic theory of Allen and Feldman, in r²SCAN+rVV10 without spin, by our plane-wave PAW DFT code. That relaxed the cell's atoms again at its volume, to 0.003 eV/Å, and found its force constants by perturbation theory, at 300 eV and Γ. They were interpolated to 4×4×4 wavevectors. The long-ranged forces of the Born charges are left out in this cell, where the filled and empty levels at that k-point, which may be a defect's, lie within 0.5 eV, and the levels there are smeared by 0.05 eV. A mode's diffusivity sums its couplings to the others by the heat flux, and we gave that sum's delta function a Gaussian's standard deviation of 0.32 meV, which is four spacings of the lower half of the modes. The modes have Bose–Einstein statistics, and the structure is frozen at every temperature. Anharmonicity, the long free paths of sound waves, any electrons' heat and a film's interfaces are left out.", "known_error": "It usually reads low, and it failed its check on changes. For about 35 chalcogenide glasses and films at room temperature, it gave a median of about 0.75 of the measured value, and 0.6 to 1.15 for eight in ten. Most bulk selenides read about 0.7, as did Ge₂Sb₂Te₅, the best-measured film, while one laboratory's films and two Te-rich glasses mostly read high. It followed the changes among bulk Ge–Ga–Se glasses, but among like tellurides it did worse than assuming none. Other temperatures are unchecked, and many such glasses soften or crystallise below 600 K.", "at_300_k_w_per_m_k": 0.181, "along_x_y_and_z_at_300_k_w_per_m_k": [0.169, 0.171, 0.204], "by_temperature_w_per_m_k": {"100 K": 0.168, "150 K": 0.176, "200 K": 0.179, "250 K": 0.181, "300 K": 0.181, "400 K": 0.182, "500 K": 0.183, "600 K": 0.183}}, "run_times": ["r²SCAN+rVV10 relaxation, perturbation theory and Allen–Feldman sums in our DFT code (100 atoms): 1,338 s on 16 vCPUs (AMD EPYC)."]}